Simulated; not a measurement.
{"fragment": "SiH4", "formula": "SiH4", "covered_by": "Me-amd*, 3 in the cell, or 1.9 a nm²", "abbreviations": {"Me-amd": "N,N'-dimethylacetamidinate, C4H9N2"}, "face": "NiSi(111)", "about": "Part of a network of reactions for the thermal atomic layer deposition of NiSi on itself. The slab was cut from the crystal at rev-vdW-DF2's lattice (a = 5.156, b = 3.364, c = 5.600 Å), and is 8.2 Å thick, with its lowest 57% of atoms held and Ni and Si outermost. In rev-vdW-DF2 it had the lowest surface energy, by only 1 to 3%, of 39 endings of 9 low-index faces that aren't polar, each in its smallest cell, at chemical potentials midway between those of the film's equilibria with its two neighbouring solids. In rev-vdW-DF2's tests of this slab with Cl, CO and an adatom, a finer k-mesh than the energies' moved an energy of adsorption by up to 0.01 eV (0.8%), a wider cell (where the site was the same) by 0.009 eV (0.7%), and more held layers by 0.03 eV (2.3%), where the percentages are of those energies' mean size.", "method": "Plane-wave PAW DFT in our DFT code. rev-vdW-DF2 made the structures and vibrations, from starts that learned potentials proposed, and r²SCAN+rVV10, optB88-vdW and RPBE are single points on those structures. optB88-vdW is close kin to rev-vdW-DF2, so their agreement shows little. RPBE has no dispersion, so it binds large fragments too weakly, to the slab and to each other. A star marks what is adsorbed. Energies are electronic, with no zero-point energy unless they say so. PET-MAD ran with D3 dispersion. The slab is Ni56Si64, with its lowest 68 atoms held, in a cell of 1.54 nm² by 30 Å, with a dipole correction. Its k-mesh is 2×2 shifted for structures and 3×3 shifted for energies, which are extrapolated from a Gaussian smearing of 0.2 eV. Each energy had a search for lower electronic states. rev-vdW-DF2's also tested for a magnet, and the other methods have spin only where it found one. In a bond or a structure the slab's atoms are marked (s) and the layer's (l), and z is from the slab's highest atom under the layer alone. Atoms count as bonded within 1.22 times the sum of their covalent radii plus 0.1 Å, and hollows of different stacking aren't told apart. Wavenumbers are with the slab held still, so by the reduced mass the stretch of a bond to one of its atoms is too low, by up to about half where that atom is much the lighter. The layer is held still too, so the stretch of a heavy atom's bond to one of its light atoms can be several times too low. The layer's copies are spectators, and whatever the equation names is added to them. Every structure has that same count, which stay whole on the slab but are arranged anew, and its energy is taken against the layer alone, as its own search arranged it, which needn't be the lowest way. What is added can squeeze the spectators into the rest of a small cell, which can cost more than on a wide face at this coverage. Only a metal atom that is added, bare or in a complex, may bond to spectators, and not if one of its ligands is their like. Any other bond to one counts as another species, and so as another step. Whether such a layer would form, or last at a process's temperature, isn't tested here.", "the_layer_alone_in_rev-vdW-DF2": {"copies_by_their_bonds": {"C to 1 Si; N to 1 Si (×2)": 2, "N to 1 Si (×2)": 1}}, "known_errors": ["Against 9 binding energies of H, O and small molecules on Ru, Rh and Ir, derived from measurements, the mean absolute error was 0.33 eV (29% of the mean size) in rev-vdW-DF2, 0.49 (43%) in r²SCAN+rVV10, 0.33 (29%) in optB88-vdW and 0.29 (25%) in RPBE. In rev-vdW-DF2, all of them were too strong. RPBE's error is mostly that of NH₃ and two alkanes, which it binds too weakly or not at all. In rev-vdW-DF2, 7 differences between them of over 0.2 eV (0.61 on average) were 25% off, and 100% had the right sign. So rev-vdW-DF2 missed our pass mark (0.2 eV and 25%, with differences under 50% off and 85% right in sign). Trends between faces are barely tested. No measured case had a halogen, a precursor or a large ligand, or was on Mo or a compound.", "That check is of clean faces. Among spectators only two values were checked, water's binding among O on Ru and CO's barrier to burning among O on Rh (with 0.44 of a layer, against the measured 0.5), and the mean absolute error was 0.18 eV (20% of the mean size) in rev-vdW-DF2, 0.33 (37%) in r²SCAN+rVV10, 0.18 (21%) in optB88-vdW and 0.27 (30%) in RPBE. These are too few for a pass.", "A lower arrangement may exist. A fragment that is no step's reactant has seldom had such a start.", "Of 161 random states and tops on covered faces, a search twice as long from another seed found one lower by over 0.1 eV for 29 (18%), by 1.12 eV at most, and only a higher one for 25. It found one for 1 of the 2 that had none.", "In 14 random cases with no spin in the narrower cells, VASP's r²SCAN+rVV10 gave the saddles' heights over their two ends within 0.008 eV of this program's on average (1.0% of their mean size), and 0.04 eV at worst."], "search": "The learned potential PET-MAD relaxed 112 starts, and then 96 changes to the lowest. The starts brought the free molecule down onto the layer or into a hole in it, or took its poses from the clean face, so a lower form may lie behind a barrier. Some were set aside, as it broke up (4 starts). Another learned potential relaxed the lowest again. DFT relaxed 6 of the proposed structures.", "reaction": "SiH4(g) → SiH4*", "its_energy_eV": {"covered": {"rev-vdW-DF2": -0.28, "r²SCAN+rVV10": -0.22, "optB88-vdW": -0.37, "RPBE": 0.0, "range": "0.37 eV, 170% of their mean size (0.15 eV without RPBE)", "signs": "too near zero to tell"}, "clean": {"rev-vdW-DF2": -0.27, "r²SCAN+rVV10": -0.28, "optB88-vdW": -0.31, "RPBE": 0.13}}, "rise_from_the_clean_face_eV": {"rev-vdW-DF2": -0.01, "r²SCAN+rVV10": 0.06, "optB88-vdW": -0.06, "RPBE": -0.13, "range": "0.19 eV, of values near zero (0.12 eV without RPBE)", "signs": "differ"}, "entrance": "PET-MAD pressed the molecule through the layer onto the slab and lifted it off in several ways, and DFT relaxed only the highest point of the lowest one or two, with the height of its centre held and springs that keep its bonds from stretching far, which can raise it. A point whose layer then moved by over 0.8 Å is passed over, so the easiest way in may be lower. It lay 6.3 Å from the slab, and at 0.10 eV against the free molecule in rev-vdW-DF2. It was still 1.5 Å above the layer there, so that energy probably comes from bending the molecule or rearranging the layer, which weren't told apart. It may be a real cost of getting ready to bind, or may be the search's. The layer moved by up to 0.3 Å in that relaxation, so a point further in may lie higher.", "in_rev-vdW-DF2": {"bonded": "it lies clear of the slab", "bonded_on_the_clean_face": "no bond to the slab", "bonds_to_the_slab_Å": "none, and the nearest contact is 3.04 Å", "own_bonds_Å": {"Si1–H2": 1.49, "Si1–H3": 1.5, "Si1–H4": 1.49, "Si1–H5": 1.49}, "bader_charge_e": -0.03, "bader_charges_e": {"Si1": 2.6, "H2": -0.66, "H3": -0.67, "H4": -0.65, "H5": -0.65}, "work_function_eV": {"the_layer_alone": 3.22, "with_it": 3.02}, "wavenumbers_cm-1": "34 59 69 106 135 183 860 864 879 935 941 2136 2151 2162 2172", "to_the_nearest_spectators_Å": ["H2–H(l) 2.36", "Si1–H(l) 3.20", "Si1–H(l) 3.46"], "structure_Å": "Si1 0.00 0.00 3.31; H2 -1.26 0.54 3.90; H3 0.73 -0.72 4.40; H4 0.85 1.13 2.83; H5 -0.32 -0.96 2.21; H(l) -3.08 1.98 3.52; H(l) -2.82 -1.33 2.61; H(l) 3.29 -0.46 4.28"}, "notes": ["Some of the clean face's values are from a cell of another width."], "doubts": ["Some of these results are doubtful; see the notes after them."], "notes_on_the_results": {"doubts": ["In rev-vdW-DF2 1 of 6 starts of SiH4* didn't stay as they were. The lowest of those became SiH3* + H*, 0.49 eV below the given state, which may be short-lived."]}, "run_times": ["a search for a fragment's layers with the learned potential PET-MAD (240 atoms): 5,788 s on 16 vCPUs (AMD EPYC).", "anneals by molecular dynamics, and relaxations with a learned potential, and not DFT (165 atoms): 123 s on one shared H100.", "relaxations with a learned potential, and not DFT, 2 runs (165 to 170 atoms): 2 s each on one shared H100.", "rev-vdW-DF2 relaxation of a slab in our DFT code, 11 runs (165 to 170 atoms): 231 to 1,213 s each on 16 vCPUs (AMD EPYC, Intel Xeon).", "rev-vdW-DF2 single point on a slab in our DFT code, with a search for lower electronic states, 5 runs (165 to 170 atoms): 77 to 1,717 s each on 16 vCPUs (AMD EPYC, Intel Xeon).", "a search for a fragment's poses with the learned potential PET-MAD (125 atoms): 537 s on 16 vCPUs (Intel Xeon).", "a search for a fragment's poses among spectators with the learned potential PET-MAD (170 atoms): 2,558 s on 16 vCPUs (AMD EPYC).", "r²SCAN+rVV10 single point on a slab in our DFT code, with a search for lower electronic states, 3 runs (165 to 170 atoms): 548 to 715 s each on 16 vCPUs (Intel Xeon).", "optB88-vdW single point on a slab in our DFT code, with a search for lower electronic states, 3 runs (165 to 170 atoms): 141 to 182 s each on 16 vCPUs (AMD EPYC, Intel Xeon).", "RPBE single point on a slab in our DFT code, with a search for lower electronic states, 3 runs (165 to 170 atoms): 83 to 128 s each on 16 vCPUs (AMD EPYC, Intel Xeon).", "rev-vdW-DF2 force constants of an adsorbate by finite differences in our DFT code (170 atoms): 977 s on 16 vCPUs (AMD EPYC).", "rev-vdW-DF2 relaxation with a molecule's height held in our DFT code, with the learned potential PET-MAD choosing the steps, 2 runs (170 atoms): 202 to 264 s each on 16 vCPUs (Intel Xeon)."]}